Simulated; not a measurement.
{"formula": "GeB3", "space_group": "Imma", "property": "Seebeck coefficient against doping and temperature", "of": {"carriers": "holes"}, "method": {"name": "Boltzmann equation at a constant relaxation time, on r²SCAN's bands with spin–orbit coupling", "program": "The DFT code and BoltzTraP2 26.3.1", "known_error": "In our only tests with gaps over 1 eV in r²SCAN, on three oxides and TiCoSb, whose gaps reach 2.2 eV, it fell short of all 14 measured coefficients, typically by a third."}, "notes": ["BoltzTraP2 interpolated the bands from 345 k-points that symmetry leaves distinct, and misses further points near the edges by about 2 meV.", "Each mass is that of one parabolic band with as many holes and the same conductivity or Seebeck coefficient.", "The values without an axis are for grains of all orientations side by side.", "While one sign of carrier conducts, the coefficient depends on how the relaxation time changes with energy, and not on its length. The second set of values has scattering in proportion to the density of states, which in doped crystals missed measurements by more, nearly always falling short, and sometimes had the wrong sign.", "Doping only moves the Fermi level in the static crystal's bands, which is crude at 10²¹ per cm³. Phonon drag and polarons are left out, and whether the crystal can be so doped or so heated isn't calculated.", "The remaining notes are on the crystal's structure and ground state.", "The gap in r²SCAN is typically 20 to 30% too narrow, by our tests."], "caution": "Some of these results are doubtful; see the notes after them.", "values": {"net_doping_per_cm3": [1e+18, 1e+19, 1e+20, 1e+21], "seebeck_coefficient_microvolt_per_K": {"300 K": [626, 429, 246, 109], "600 K": [739, 541, 345, 161], "900 K": [785, 586, 389, 195]}, "seebeck_coefficient_with_scattering_by_density_of_states_microvolt_per_K": {"300 K": [505, 310, 135, 52], "600 K": [644, 446, 254, 101], "900 K": [716, 517, 322, 144]}, "seebeck_coefficient_by_axis_microvolt_per_K": {"a": {"300 K": [633, 436, 247, 106], "600 K": [743, 545, 349, 169], "900 K": [795, 597, 399, 208]}, "b": {"300 K": [585, 388, 202, 86], "600 K": [716, 518, 324, 162], "900 K": [791, 593, 396, 215]}, "c": {"300 K": [637, 441, 260, 114], "600 K": [743, 545, 348, 158], "900 K": [778, 580, 382, 184]}}, "conductivity_over_relaxation_time_1e18_per_ohm_m_s": {"300 K": [0.029, 0.29, 2.8, 21], "600 K": [0.021, 0.21, 2.1, 18], "900 K": [0.017, 0.17, 1.7, 15]}, "conductivity_over_relaxation_time_by_axis_1e18_per_ohm_m_s": {"a": {"300 K": [0.023, 0.23, 2.2, 17], "600 K": [0.017, 0.17, 1.7, 15], "900 K": [0.014, 0.14, 1.4, 13]}, "b": {"300 K": [0.017, 0.17, 1.5, 7.3], "600 K": [0.0089, 0.089, 0.85, 6.6], "900 K": [0.0068, 0.068, 0.67, 6.0]}, "c": {"300 K": [0.048, 0.48, 4.6, 40], "600 K": [0.037, 0.37, 3.7, 33], "900 K": [0.029, 0.29, 2.9, 26]}}, "undoped_seebeck_coefficient_microvolt_per_K": {"900 K": -394}, "undoped_seebeck_coefficient_with_scattering_by_density_of_states_microvolt_per_K": {"900 K": -884}, "undoped_seebeck_coefficient_by_axis_microvolt_per_K": {"a": {"900 K": -234}, "b": {"900 K": -860}, "c": {"900 K": -82}}, "undoped_conductivity_over_relaxation_time_1e18_per_ohm_m_s": {"900 K": 0.00014}, "undoped_conductivity_over_relaxation_time_by_axis_1e18_per_ohm_m_s": {"a": {"900 K": 9.8e-05}, "b": {"900 K": 0.00016}, "c": {"900 K": 0.00018}}, "undoped_carriers_of_each_sign_per_cm3": {"900 K": 2800000000000000.0}, "fermi_level_below_the_valence_band_top_eV": {"300 K": [-0.11, -0.05, 0.01, 0.11], "600 K": [-0.31, -0.19, -0.07, 0.08], "900 K": [-0.52, -0.35, -0.17, 0.03]}, "conductivity_mass_in_electron_masses": {"300 K": [0.96, 0.97, 1.0, 1.3], "600 K": [1.3, 1.3, 1.4, 1.6], "900 K": [1.7, 1.7, 1.7, 1.9]}, "seebeck_mass_in_electron_masses": {"300 K": [2.8, 2.8, 3.1, 4.0], "600 K": [3.4, 3.4, 3.4, 3.4], "900 K": [3.2, 3.2, 3.2, 3.1]}, "highest_power_factor_over_relaxation_time_1e10_W_per_m_K2_s": {"300 K": 26, "600 K": 47, "900 K": 57}, "doping_at_that_power_factor_per_cm3": {"300 K": 8e+20, "600 K": 9e+20, "900 K": 1e+21}, "seebeck_coefficient_at_that_power_factor_microvolt_per_K": {"300 K": 123, "600 K": 173, "900 K": 195}, "gap_of_these_bands_eV": 1.87}, "structure": {"cell": {"a": 8.471, "b": 12.801, "c": 6.273}, "sites": [["Ge", "8h", 0, 0.1521, 0.0037], ["Ge", "8i", 0.2262, 0.25, 0.5595], ["B", "8h", 0, 0.0673, 0.7254], ["B", "8h", 0, 0.072, 0.2803], ["B", "16j", 0.1086, 0.1099, 0.5031], ["B", "16j", 0.1749, 0.0015, 0.3449]], "relaxed_in": "r²SCAN", "starting_structure": "a guess, made by putting other elements into another crystal's structure, and relaxing or resizing it with learned potentials"}, "ground_state": {"method": "r²SCAN", "program": "dft", "energy_above_hull_meV_per_atom": 0, "magnetic_order": "none"}, "notes_on_the_results": {"notes": ["The bands have a gap of 1.87 eV, against a gap of 1.87 eV without spin–orbit coupling.", "Within 0.3 eV of their top, the valence bands have maxima at a point near k = (0, 0.53, 0) (2 valleys), at a point near k = (0.5, 0.28, 0.5) (4 valleys, 0.03 eV lower), at Γ (one valley, 0.22 eV lower), at a point near k = (0, 0.01, 0.6) (2 valleys, 0.24 eV lower) and further off at other points. Here k is in the reciprocal axes of the conventional cell. Valleys with a barrier of under 15 meV between them count as one.", "The undoped values hang on the gap, and the coefficient above all on the assumption that electrons and holes have the same relaxation time. At 900 K they hold only for a perfect crystal, since a real one's defects can outnumber so few carriers. At 900 K the coefficient can be tens of μV/K off, since the sums count no state over 18 kT from the Fermi level. At 300 and 600 K the gap is too wide for the sums to give them.", "The highest power factor is sought among the dopings of 10¹⁷ to 10²¹ per cm³ that give the coefficient the carriers' own sign, and leave the Fermi level within 0.5 eV of the gap. At 900 K it is still rising at one of those limits."]}, "run_times": {"this_property": ["r²SCAN+SOC single point with band energies, 3 runs (32 atoms, 32 k-points): from 23 s (bands at 30 k-points) to 94 s (bands at 190 k-points) on 16 vCPUs (AMD EPYC), summing to 3.4 min.", "BoltzTraP2, band interpolation and Boltzmann transport (32 atoms, 14 bands, 345 irreducible k-points): 6 s on 4 vCPUs (AMD EPYC).", "BoltzTraP2, band interpolation and search for valleys (32 atoms, 14 bands, 345 irreducible k-points): 3 s on 4 vCPUs (AMD EPYC).", "Together these used 55 vCPU-minutes."]}}